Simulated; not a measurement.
{"formula": "YSc2Mg9", "space_group": "R-3m", "property": "relaxed structure and formation energy", "method": {"name": "r²SCAN", "program": "dft", "known_error": "On alloys and other crystals with few anions or none in our tests, it missed measured formation enthalpies by 0.05 eV per atom and volumes by 1.5% on average. Its competing phases and elements may have used any of our builds. Put on one zero, their energies agreed within 0.13 meV per atom in nine of ten, but about one magnetic run in fifty ended in another state."}, "notes": ["A learned potential took the relaxation's first steps, and DFT finished it. No distortion of lower symmetry was looked for, except any that an order of spins or orbitals brings, so the crystal may be unstable against one.", "The hull is built from a list of measured and predicted phases of these elements, in the same method. Most of those were relaxed by a learned potential and then loosely by DFT, which in a few left the potential's cell as it was.", "In our tests the cohesive energies of 22 transition metals missed by 0.4 eV per atom on average, and a compound carries its elements' errors in proportion.", "The states at the Fermi level are averaged over about 0.1 eV.", "A label such as Mg1 counts that element's sites, in the structure's order.", "The formation energy is relative to hcp Y (ferromagnetic in r²SCAN, unlike the real metal; the moments lower that metal by about 40 meV per Y atom), hcp Sc (ferromagnetic in r²SCAN, unlike the real metal; the moments lower that metal by about 40 meV per Sc atom) and hcp Mg.", "Our list of phases has no other structure of this formula, so none was compared."], "caution": "Some of these results are doubtful; see the notes after them.", "structure": {"cell": {"a": 5.908, "c": 28.684}, "sites": [["Y", "3a", 0, 0, 0], ["Sc", "6c", 0, 0, 0.1453], ["Mg", "3b", 0, 0, 0.5], ["Mg", "6c", 0, 0, 0.3342], ["Mg", "18h", 0.1636, 0.8364, 0.2472]], "relaxed_in": "r²SCAN", "before_relaxation": {"source": "a calculated one from the Alexandria database", "space_group": "R-3m", "cell": {"a": 5.925, "c": 28.655}, "sites": [["Y", "3a", 0, 0, 0], ["Sc", "6c", 0, 0, 0.1455], ["Mg", "3b", 0, 0, 0.5], ["Mg", "6c", 0, 0, 0.3342], ["Mg", "18h", 0.1635, 0.8365, 0.247]]}}, "values": {"formation_energy_eV_per_atom": 0.0, "energy_above_hull_meV_per_atom": 56, "cohesive_energy_eV_per_atom": 2.3, "band_gap_eV": 0.0, "states_at_fermi_level_per_eV_per_atom": 0.77, "unenhanced_sommerfeld_coefficient_mJ_per_K2_per_mol_of_atoms": 1.81, "density_g_per_cm3": 2.28, "volume_Å3_per_atom": 24.09, "magnetic_order": "ferromagnetic", "kind_of_order_is_decided_in_this_method": false, "net_moment_μB_per_formula_unit": 1.19, "dimensions_of_bonding": 3, "is_polar": false, "nearest_neighbours_Å": {"Mg–Mg": 2.89, "Sc–Mg": 3.37, "Y–Mg": 3.41}, "neighbours": {"Y": "18 Mg (6 at 3.41 and 12 at 3.85 Å) and 2 Sc at 4.17 Å", "Sc": "12 Mg (3 at 3.37, 6 at 3.41 and 3 at 3.47 Å), 3 Sc at 3.62 Å and 1 Y at 4.17 Å", "Mg1": "6 Mg at 2.89 Å and 6 Sc at 3.47 Å [icosahedron]", "Mg2": "9 Mg (3 at 3.00, 3 at 3.01 and 3 at 3.41 Å) and 3 Y at 3.41 Å", "Mg3": "7 Mg at 2.89 to 3.01 Å, 3 Sc (1 at 3.37 and 2 at 3.41 Å) and 2 Y at 3.85 Å [icosahedron]"}, "lowest_mixture_of_other_formulas": [{"formula": "ScMg3", "space_group": "P6_3/mmc", "share_of_atoms": 0.583, "formation_energy_eV_per_atom": -0.033, "structure_is_from": "the Materials Project"}, {"formula": "Y2Mg7", "space_group": "Cmcm", "share_of_atoms": 0.375, "formation_energy_eV_per_atom": -0.092, "structure_is_by_analogy": true}, {"formula": "ScMg", "space_group": "Pm-3m", "share_of_atoms": 0.042, "formation_energy_eV_per_atom": -0.039, "structure_is_from": "the Materials Project"}], "energy_above_that_mixture_meV_per_atom": 56}, "notes_on_the_results": {"notes": ["The magnetic order is undecided, since the lowest states are too close to rank with confidence. DFT often gives a metal weak moments that the real one lacks, so this one's may not be real."]}, "run_times": {"relaxation_and_ground_state": ["The learned potential PET-MAD, first guess at the structure, which DFT may not use (12 atoms): 11 s on 4 vCPUs (Intel Xeon).", "r²SCAN single point, 3 runs (12 atoms): from 9 s (108 k-points, light settings) to 16 s (108 k-points, spin-polarised, light settings) on 4 vCPUs (AMD EPYC), summing to 35 s.", "r²SCAN single point, 11 runs (spin-polarised): from 7 s (12 atoms, 196 k-points, light settings) to 2.8 min (24 atoms, 196 k-points) on 16 vCPUs (AMD EPYC), summing to 7.3 min.", "r²SCAN relaxation (12 atoms, 196 k-points, spin-polarised, 5 steps): 17 s on 16 vCPUs (AMD EPYC).", "r²SCAN single point (12 atoms, 108 k-points, spin-polarised, light settings): 74 s on 4 vCPUs (AMD EPYC).", "r²SCAN single point (24 atoms, 98 k-points, spin-polarised, light settings): 62 s on 16 vCPUs (AMD EPYC).", "r²SCAN single point with band energies (12 atoms, 392 k-points, bands at 98 k-points, spin-polarised): 30 s on 16 vCPUs (AMD EPYC).", "Together these used 2.6 vCPU-hours."]}}